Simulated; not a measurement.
{"formula": "KSe3", "space_group": "C2", "property": "electronic permittivity and Born charges", "method": {"name": "HSE06 perturbation theory, with the ions held, on the structure from r²SCAN+rVV10", "program": "dft", "known_error": "In our tests of HSE06 on 19 crystals without moments, the electronic permittivity was typically 2% from the measured one, and at worst 35% too low."}, "notes": ["The indices and the reflectance, at normal incidence, hold well below the gap and above the vibrations, and the polarisability is by Clausius and Mossotti's relation. A single permittivity is a mean over directions, and the single index and the reflectance follow from the mean electronic permittivity. The principal indices are listed lowest first, and the birefringence is their spread.", "Tensors have x along a and y in the plane of a and b, and a Born tensor is that of the atom at its site's listed position, with a row for each direction of the field. An element's sites are numbered in the structure's order.", "The structure's stability wasn't tested in HSE06."], "caution": "Some of these results are doubtful; see the notes after them.", "structure": {"cell": {"a": 11.207, "b": 5.376, "c": 8.107, "beta": 95.52}, "sites": [["K", "4c", 0.0728, 0, 0.2547], ["Se", "4c", 0.1349, 0.5089, 0.7045], ["Se", "4c", 0.1113, 0.4958, -0.0078], ["Se", "4c", 0.1966, 0.91, 0.6355]], "relaxed_in": "r²SCAN+rVV10", "starting_structure": "a calculated one from the Materials Project"}, "values": {"electronic_permittivity": 6.47, "refractive_index": 2.54, "principal_refractive_indices": [2.101, 2.471, 2.981], "birefringence": 0.881, "reflectance_below_the_gap": 0.19, "electronic_polarisability_Å3_per_formula_unit": 18.7, "electronic_permittivity_tensor": [[6.08, 0, -2.16], [0, 6.11, 0], [-2.16, 0, 7.23]], "born_charges_e": [{"site": "K", "mean": 1.24, "tensor": [[1.36, 0.03, 0.07], [-0.01, 1.25, -0.17], [0.01, -0.02, 1.11]]}, {"site": "Se1", "mean": 0.48, "tensor": [[0.1, 0.67, -0.38], [-0.06, 0.88, -0.08], [-0.74, -0.77, 0.47]]}, {"site": "Se2", "mean": -0.24, "tensor": [[-0.11, -0.25, 0.41], [-0.18, -0.52, 0.01], [0.52, 0.09, -0.08]]}, {"site": "Se3", "mean": -1.49, "tensor": [[-1.36, -0.32, -0.1], [-0.04, -1.61, -0.22], [0.21, 0.39, -1.49]]}]}, "ground_state": {"method": "r²SCAN+rVV10", "program": "dft", "energy_above_hull_meV_per_atom": 67, "magnetic_order": "none"}, "notes_on_the_results": {"notes": ["Those differ slightly, which adds to the error of any difference between the runs, and can by itself fail a check.", "The field's first k-mesh was too coarse, so HSE06's response is from a finer one.", "Where the gap without exact exchange is narrow or closed, as it is here, HSE06's electronic permittivity can be far off.", "The remaining notes are on the crystal's structure and ground state.", "The crystal's relaxation moved far from the starting structure.", "Another structure of this formula, one built by analogy with a form of KS₃, in space group P2_1/c, lies 55 meV per atom below the crystal.", "At its size, the gap in r²SCAN+rVV10 is typically 20 to 40% too narrow, by our tests, and can be under half the real one."]}, "run_times": {"this_property": ["HSE06 single point (8 atoms, 36 k-points): 41 s on 16 vCPUs (Intel Xeon).", "HSE06 DFPT permittivity and Born charges with their ground state (8 atoms, 36 k-points): 22 min on 32 vCPUs (Intel Xeon).", "r²SCAN DFPT permittivity and Born charges with their ground state (8 atoms, 36 k-points): 2.5 min on 16 vCPUs (Intel Xeon).", "r²SCAN DFPT permittivity and Born charges with their ground state (8 atoms, 180 k-points, further k-points of its own for the field's response): 63 s on 16 vCPUs (AMD EPYC).", "HSE06 DFPT permittivity and Born charges with their ground state (8 atoms, 162 k-points, further k-points of its own for the field's response): 7.0 min on 32 vCPUs (Intel Xeon).", "Together these used 16 vCPU-hours."]}}